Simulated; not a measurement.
{"material": "amorphous Zr₀.₆Al₀.₄O₁.₁N₀.₄₇ on 4H-SiC", "family": "amorphous insulators on GaN and silicon carbide", "design": {"channel": "4H-SiC", "host": "Zr", "guest": "Al", "share": 0.4, "nitrogen": 0.3}, "what": "one periodic stack of amorphous Zr₀.₆Al₀.₄O₁.₁N₀.₄₇ and 4H-SiC(0001), with two interfaces", "formula": "Al16Zr24C120H24N22O51Si120", "method": "Quenched from the melt with the learned potential PET-MAD, and partly relaxed in r²SCAN with the channel's inner planes held. The barriers use this stack's line-up, HSE06 edges for the channel, and dielectric-dependent PBE0 edges for the vibrating glass. The channel is two mirrored halves, whose backs are capped with hydrogen and face each other across a gap.", "check_against_measurements": {"summary": "Barriers for holes were compared with 18 photoemission values from three groups, mostly of simple oxides on GaN. A change of insulator within one group's values was 0.63 eV off, against 1.03 eV for predicting no change, but among the metal oxides alone it was hardly better than predicting no change. Barriers for electrons failed the same check (1.6 eV off, no better than no change), and oxynitrides, the interface's own dipole and the other properties are unchecked.", "properties": {"barrier for holes": {"bar": "missed, with an error in a change of 0.63 eV, where 0.5 was allowed and predicting no change gives 1.03", "least_change_taken_as_resolved": "0.65 eV"}}, "failed": {"barrier for electrons": "an error in a change of 1.63 eV, against a bar of 0.50 and 1.60 for predicting no change"}}, "known_limit": "Against 12 measured cases on GaN and SiC, ten of this method's conduction edges were within about 0.8 eV, as often high as low. MgO's was about 3 eV too low, and that of an oxide of Al and Ti 1.5 eV too high. So a change in the barrier for electrons between insulators was no better than predicting none.", "caveats": ["By our own rule, a cell is partly crystallised if its cations' strongest Bragg peak is over half a perfect crystal's. Glassy ones have 0.15 to 0.4 of it, and some lie between.", "The hybrid's gaps of these glasses can miss those of real films by about 2 eV either way. Silica's is 9.9 eV against a measured 8.9 (Afanas'ev and Stesmans, 2000), and MgO's barriers on GaN are 2.3 eV for holes and 0.1 for electrons, against a measured 1.2 and 2.8 (Supardan and colleagues, 2019)."], "quench_ps": 13.8, "partly_crystallised": false, "strongest_bragg_peak_of_the_cations": 0.234, "barriers_ev": {"electrons": -0.39, "holes": 1.323}, "r2scan_gap_at_one_k_point_ev": 2.194, "largest_force_left_ev_angstrom": 0.136, "structure_from_learned_potential": {"lattice_angstrom": [[9.228, 5.328, 0.0], [-9.228, 5.328, 0.0], [0.0, 0.0, 43.813]], "sites_fractional": [["Si", 0.9992, 0.4993, 0.6253], ["Si", 0.1615, 0.8329, 0.624], ["Si", 0.0039, 0.0093, 0.6256], ["Si", 0.169, 0.3356, 0.6259], ["Si", 0.3318, 0.6679, 0.6253], ["Si", 0.3383, 0.1717, 0.626], ["Si", 0.503, 0.5097, 0.6288], ["Si", 0.6728, 0.8392, 0.6251], ["Si", 0.4953, 0.9978, 0.6276], ["Si", 0.6684, 0.3393, 0.6259], ["Si", 0.831, 0.6712, 0.6242], ["Si", 0.8315, 0.1712, 0.6237], ["C", 0.1651, 0.6664, 0.6108], ["C", 0.3322, 0.0007, 0.6116], ["C", 0.1704, 0.1706, 0.6109], ["C", 0.3352, 0.503, 0.6121], ["C", 0.5014, 0.8348, 0.612], ["C", 0.5034, 0.3415, 0.612], ["C", 0.6655, 0.6704, 0.611], ["C", 0.8359, 0.0059, 0.6108], ["C", 0.6623, 0.1681, 0.6119], ["C", 0.8355, 0.5044, 0.6113], ["C", 0.9976, 0.8386, 0.611], ["C", 0.0012, 0.3356, 0.6108], ["Si", 0.1663, 0.6661, 0.5678], ["Si", 0.3335, 0.0004, 0.5684], ["Si", 0.1674, 0.1673, 0.5681], ["Si", 0.3342, 0.5002, 0.5686], ["Si", 0.5002, 0.8336, 0.5684], ["Si", 0.5005, 0.3354, 0.5687], ["Si", 0.6655, 0.6666, 0.568], ["Si", 0.8339, 0.0009, 0.5678], ["Si", 0.6649, 0.1666, 0.5684], ["Si", 0.8336, 0.5005, 0.568], ["Si", 0.9996, 0.8347, 0.5679], ["Si", 0.0005, 0.3339, 0.5678], ["C", 0.1667, 0.5, 0.5538], ["C", 0.3333, 0.8333, 0.5538], ["C", 0.1667, 1.0, 0.5538], ["C", 0.3333, 0.3333, 0.5538], ["C", 0.5, 0.6667, 0.5538], ["C", 0.5, 0.1667, 0.5538], ["C", 0.6667, 0.5, 0.5538], ["C", 0.8333, 0.8333, 0.5538], ["C", 0.6667, 1.0, 0.5538], ["C", 0.8333, 0.3333, 0.5538], ["C", 0.0, 0.6667, 0.5538], ["C", 0.0, 0.1667, 0.5538], ["Si", 0.1667, 0.5, 0.5105], ["Si", 0.3333, 0.8333, 0.5105], ["Si", 0.1667, 1.0, 0.5105], ["Si", 0.3333, 0.3333, 0.5105], ["Si", 0.5, 0.6667, 0.5105], ["Si", 0.5, 0.1667, 0.5105], ["Si", 0.6667, 0.5, 0.5105], ["Si", 0.8333, 0.8333, 0.5105], ["Si", 0.6667, 1.0, 0.5105], ["Si", 0.8333, 0.3333, 0.5105], ["Si", 0.0, 0.6667, 0.5105], ["Si", 0.0, 0.1667, 0.5105], ["C", 0.1667, 0.6667, 0.4961], ["C", 0.3333, 0.0, 0.4961], ["C", 0.1667, 0.1667, 0.4961], ["C", 0.3333, 0.5, 0.4961], ["C", 0.5, 0.8333, 0.4961], ["C", 0.5, 0.3333, 0.4961], ["C", 0.6667, 0.6667, 0.4961], ["C", 0.8333, 0.0, 0.4961], ["C", 0.6667, 0.1667, 0.4961], ["C", 0.8333, 0.5, 0.4961], ["C", 0.0, 0.8333, 0.4961], ["C", 0.0, 0.3333, 0.4961], ["Si", 0.1667, 0.6667, 0.4531], ["Si", 0.3333, 0.0, 0.4531], ["Si", 0.1667, 0.1667, 0.4531], ["Si", 0.3333, 0.5, 0.4531], ["Si", 0.5, 0.8333, 0.4531], ["Si", 0.5, 0.3333, 0.4531], ["Si", 0.6667, 0.6667, 0.4531], ["Si", 0.8333, 0.0, 0.4531], ["Si", 0.6667, 0.1667, 0.4531], ["Si", 0.8333, 0.5, 0.4531], ["Si", 0.0, 0.8333, 0.4531], ["Si", 0.0, 0.3333, 0.4531], ["C", 1.0, 0.5, 0.4388], ["C", 0.1667, 0.8333, 0.4388], ["C", 0.0, 0.0, 0.4388], ["C", 0.1667, 0.3333, 0.4388], ["C", 0.3333, 0.6667, 0.4388], ["C", 0.3333, 0.1667, 0.4388], ["C", 0.5, 0.5, 0.4388], ["C", 0.6667, 0.8333, 0.4388], ["C", 0.5, 1.0, 0.4388], ["C", 0.6667, 0.3333, 0.4388], ["C", 0.8333, 0.6667, 0.4388], ["C", 0.8333, 0.1667, 0.4388], ["Si", 1.0, 0.5, 0.3956], ["Si", 0.1667, 0.8333, 0.3956], ["Si", 0.0, 0.0, 0.3956], ["Si", 0.1667, 0.3333, 0.3956], ["Si", 0.3333, 0.6667, 0.3956], ["Si", 0.3333, 0.1667, 0.3956], ["Si", 0.5, 0.5, 0.3956], ["Si", 0.6667, 0.8333, 0.3956], ["Si", 0.5, 1.0, 0.3956], ["Si", 0.6667, 0.3333, 0.3956], ["Si", 0.8333, 0.6667, 0.3956], ["Si", 0.8333, 0.1667, 0.3956], ["C", 0.1667, 0.6667, 0.3812], ["C", 0.3333, 0.0, 0.3812], ["C", 0.1667, 0.1667, 0.3812], ["C", 0.3333, 0.5, 0.3812], ["C", 0.5, 0.8333, 0.3812], ["C", 0.5, 0.3333, 0.3812], ["C", 0.6667, 0.6667, 0.3812], ["C", 0.8333, 0.0, 0.3812], ["C", 0.6667, 0.1667, 0.3812], ["C", 0.8333, 0.5, 0.3812], ["C", 0.0, 0.8333, 0.3812], ["C", 0.0, 0.3333, 0.3812], ["H", 0.1667, 0.6667, 0.3568], ["H", 0.3333, 0.0, 0.3568], ["H", 0.1667, 0.1667, 0.3568], ["H", 0.3333, 0.5, 0.3568], ["H", 0.5, 0.8333, 0.3568], ["H", 0.5, 0.3333, 0.3568], ["H", 0.6667, 0.6667, 0.3568], ["H", 0.8333, 0.0, 0.3568], ["H", 0.6667, 0.1667, 0.3568], ["H", 0.8333, 0.5, 0.3568], ["H", 0.0, 0.8333, 0.3568], ["H", 0.0, 0.3333, 0.3568], ["Si", 0.0032, 0.5085, 0.9992], ["Si", 0.1706, 0.8421, 0.9975], ["Si", 0.9987, 0.0077, 0.9993], ["Si", 0.1637, 0.3352, 0.0006], ["Si", 0.3357, 0.6724, 0.9998], ["Si", 0.3323, 0.1714, 0.9995], ["Si", 0.503, 0.505, 0.001], ["Si", 0.671, 0.8376, 0.998], ["Si", 0.5016, 0.0025, 0.0017], ["Si", 0.6702, 0.3442, 0.0012], ["Si", 0.8339, 0.671, 0.9986], ["Si", 0.8346, 0.1769, 0.9993], ["C", 0.1698, 0.6748, 0.0136], ["C", 0.3345, 0.0048, 0.0141], ["C", 0.1666, 0.1703, 0.0145], ["C", 0.3342, 0.5035, 0.0142], ["C", 0.5037, 0.8367, 0.014], ["C", 0.5, 0.3374, 0.0146], ["C", 0.6688, 0.6711, 0.0141], ["C", 0.8324, 0.0069, 0.0136], ["C", 0.6668, 0.1731, 0.0141], ["C", 0.8366, 0.5068, 0.0145], ["C", 0.0015, 0.8389, 0.0128], ["C", 0.0006, 0.3401, 0.0143], ["Si", 0.167, 0.6684, 0.0569], ["Si", 0.3327, 0.0002, 0.0573], ["Si", 0.1665, 0.1669, 0.0574], ["Si", 0.3334, 0.5006, 0.0574], ["Si", 0.5009, 0.8336, 0.0573], ["Si", 0.4997, 0.3338, 0.0577], ["Si", 0.6674, 0.6678, 0.0572], ["Si", 0.833, 0.0011, 0.0569], ["Si", 0.6668, 0.1678, 0.0575], ["Si", 0.8342, 0.5015, 0.0574], ["Si", 0.0004, 0.8341, 0.0565], ["Si", 0.0001, 0.3345, 0.0573], ["C", 0.1667, 0.5, 0.0717], ["C", 0.3333, 0.8333, 0.0717], ["C", 0.1667, 1.0, 0.0717], ["C", 0.3333, 0.3333, 0.0717], ["C", 0.5, 0.6667, 0.0717], ["C", 0.5, 0.1667, 0.0717], ["C", 0.6667, 0.5, 0.0717], ["C", 0.8333, 0.8333, 0.0717], ["C", 0.6667, 1.0, 0.0717], ["C", 0.8333, 0.3333, 0.0717], ["C", 0.0, 0.6667, 0.0717], ["C", 0.0, 0.1667, 0.0717], ["Si", 0.1667, 0.5, 0.1149], ["Si", 0.3333, 0.8333, 0.1149], ["Si", 0.1667, 1.0, 0.1149], ["Si", 0.3333, 0.3333, 0.1149], ["Si", 0.5, 0.6667, 0.1149], ["Si", 0.5, 0.1667, 0.1149], ["Si", 0.6667, 0.5, 0.1149], ["Si", 0.8333, 0.8333, 0.1149], ["Si", 0.6667, 1.0, 0.1149], ["Si", 0.8333, 0.3333, 0.1149], ["Si", 0.0, 0.6667, 0.1149], ["Si", 0.0, 0.1667, 0.1149], ["C", 0.1667, 0.6667, 0.1293], ["C", 0.3333, 0.0, 0.1293], ["C", 0.1667, 0.1667, 0.1293], ["C", 0.3333, 0.5, 0.1293], ["C", 0.5, 0.8333, 0.1293], ["C", 0.5, 0.3333, 0.1293], ["C", 0.6667, 0.6667, 0.1293], ["C", 0.8333, 0.0, 0.1293], ["C", 0.6667, 0.1667, 0.1293], ["C", 0.8333, 0.5, 0.1293], ["C", 0.0, 0.8333, 0.1293], ["C", 0.0, 0.3333, 0.1293], ["Si", 0.1667, 0.6667, 0.1724], ["Si", 0.3333, 0.0, 0.1724], ["Si", 0.1667, 0.1667, 0.1724], ["Si", 0.3333, 0.5, 0.1724], ["Si", 0.5, 0.8333, 0.1724], ["Si", 0.5, 0.3333, 0.1724], ["Si", 0.6667, 0.6667, 0.1724], ["Si", 0.8333, 0.0, 0.1724], ["Si", 0.6667, 0.1667, 0.1724], ["Si", 0.8333, 0.5, 0.1724], ["Si", 0.0, 0.8333, 0.1724], ["Si", 0.0, 0.3333, 0.1724], ["C", 1.0, 0.5, 0.1866], ["C", 0.1667, 0.8333, 0.1866], ["C", 0.0, 0.0, 0.1866], ["C", 0.1667, 0.3333, 0.1866], ["C", 0.3333, 0.6667, 0.1866], ["C", 0.3333, 0.1667, 0.1866], ["C", 0.5, 0.5, 0.1866], ["C", 0.6667, 0.8333, 0.1866], ["C", 0.5, 1.0, 0.1866], ["C", 0.6667, 0.3333, 0.1866], ["C", 0.8333, 0.6667, 0.1866], ["C", 0.8333, 0.1667, 0.1866], ["Si", 1.0, 0.5, 0.2299], ["Si", 0.1667, 0.8333, 0.2299], ["Si", 0.0, 0.0, 0.2299], ["Si", 0.1667, 0.3333, 0.2299], ["Si", 0.3333, 0.6667, 0.2299], ["Si", 0.3333, 0.1667, 0.2299], ["Si", 0.5, 0.5, 0.2299], ["Si", 0.6667, 0.8333, 0.2299], ["Si", 0.5, 1.0, 0.2299], ["Si", 0.6667, 0.3333, 0.2299], ["Si", 0.8333, 0.6667, 0.2299], ["Si", 0.8333, 0.1667, 0.2299], ["C", 0.1667, 0.6667, 0.2443], ["C", 0.3333, 0.0, 0.2443], ["C", 0.1667, 0.1667, 0.2443], ["C", 0.3333, 0.5, 0.2443], ["C", 0.5, 0.8333, 0.2443], ["C", 0.5, 0.3333, 0.2443], ["C", 0.6667, 0.6667, 0.2443], ["C", 0.8333, 0.0, 0.2443], ["C", 0.6667, 0.1667, 0.2443], ["C", 0.8333, 0.5, 0.2443], ["C", 0.0, 0.8333, 0.2443], ["C", 0.0, 0.3333, 0.2443], ["H", 0.1667, 0.6667, 0.2687], ["H", 0.3333, 0.0, 0.2687], ["H", 0.1667, 0.1667, 0.2687], ["H", 0.3333, 0.5, 0.2687], ["H", 0.5, 0.8333, 0.2687], ["H", 0.5, 0.3333, 0.2687], ["H", 0.6667, 0.6667, 0.2687], ["H", 0.8333, 0.0, 0.2687], ["H", 0.6667, 0.1667, 0.2687], ["H", 0.8333, 0.5, 0.2687], ["H", 0.0, 0.8333, 0.2687], ["H", 0.0, 0.3333, 0.2687], ["N", 0.0724, 0.7033, 0.7167], ["O", 0.8116, 0.9105, 0.8513], ["Al", 0.8495, 0.2406, 0.7373], ["Al", 0.6956, 0.7157, 0.691], ["N", 0.7285, 0.3771, 0.8466], ["Al", 0.1903, 0.1144, 0.8571], ["O", 0.1694, 0.3434, 0.9632], ["N", 0.2391, 0.5409, 0.7899], ["N", 0.3193, 0.5449, 0.8561], ["O", 0.5497, 0.1376, 0.7962], ["N", 0.5037, 0.2916, 0.7486], ["Zr", 0.1371, 0.8518, 0.8105], ["O", 0.626, 0.6436, 0.8971], ["O", 0.6769, 0.3564, 0.6636], ["O", 0.2975, 0.9672, 0.7234], ["O", 0.835, 0.2024, 0.9626], ["N", 0.1628, 0.332, 0.6654], ["N", 0.8735, 0.8123, 0.7144], ["N", 0.7994, 0.0258, 0.9103], ["Zr", 0.1265, 0.5858, 0.7473], ["O", 0.5133, 0.7951, 0.8328], ["N", 0.3731, 0.1715, 0.8452], ["N", 0.955, 0.8498, 0.9081], ["O", 0.9839, 0.4763, 0.6639], ["O", 0.275, 0.3015, 0.7814], ["Al", 0.943, 0.9965, 0.7013], ["O", 0.8453, 0.5411, 0.9027], ["Al", 0.4533, 0.6102, 0.889], ["Al", 0.9039, 0.8216, 0.867], ["Zr", 0.5423, 0.1971, 0.8697], ["O", 0.08, 0.6516, 0.845], ["O", 0.531, 0.4653, 0.8143], ["O", 0.8178, 0.6711, 0.6616], ["Al", 0.5274, 0.9526, 0.8113], ["Zr", 0.0608, 0.8754, 0.7399], ["O", 0.0768, 0.932, 0.848], ["O", 0.4954, 0.5026, 0.9623], ["O", 0.1867, 0.7146, 0.9017], ["Zr", 0.4119, 0.2319, 0.8012], ["Zr", 0.667, 0.5293, 0.9291], ["O", 0.4414, 0.5532, 0.7412], ["N", 0.655, 0.124, 0.7283], ["Zr", 0.1623, 0.3487, 0.8803], ["Zr", 0.3544, 0.8275, 0.9336], ["O", 0.3181, 0.6635, 0.663], ["Al", 0.894, 0.2045, 0.9265], ["Al", 0.1982, 0.1861, 0.6839], ["O", 0.9051, 0.1437, 0.7108], ["N", 0.995, 0.0176, 0.9603], ["Al", 0.3274, 0.4944, 0.9509], ["Zr", 0.2876, 0.7277, 0.8594], ["Al", 0.7166, 0.5124, 0.8213], ["Zr", 0.6685, 0.9464, 0.875], ["Zr", 0.0021, 0.6745, 0.934], ["Zr", 0.9289, 0.4718, 0.8691], ["Zr", 0.8945, 0.582, 0.693], ["Zr", 0.4687, 0.0611, 0.7508], ["Al", 0.4965, 0.7462, 0.7481], ["O", 0.1393, 0.8078, 0.6606], ["Zr", 0.5056, 0.1782, 0.9418], ["N", 0.8263, 0.662, 0.9591], ["Al", 0.704, 0.4203, 0.7486], ["O", 0.6834, 0.8345, 0.961], ["O", 0.7004, 0.5243, 0.716], ["O", 0.7583, 0.4427, 0.7876], ["O", 0.1766, 0.1675, 0.8947], ["N", 0.5149, 0.5338, 0.6699], ["O", 0.0809, 0.7224, 0.7752], ["O", 0.0972, 0.4225, 0.7159], ["N", 0.3322, 0.1678, 0.9599], ["O", 0.3328, 0.8823, 0.8272], ["O", 0.8573, 0.4146, 0.7302], ["Al", 0.9979, 0.3182, 0.6818], ["O", 0.4995, 0.9993, 0.9635], ["O", 0.608, 0.7314, 0.7822], ["O", 0.4735, 0.882, 0.7718], ["O", 0.7023, 0.8531, 0.6626], ["O", 0.6139, 0.8154, 0.7151], ["O", 0.5636, 0.3266, 0.9069], ["O", 0.9712, 0.3506, 0.8335], ["O", 0.0042, 0.527, 0.9622], ["O", 0.9696, 0.9031, 0.7834], ["O", 0.4628, 0.7836, 0.8943], ["O", 0.329, 0.4671, 0.9117], ["Zr", 0.3215, 0.5247, 0.6968], ["O", 0.932, 0.2851, 0.7738], ["Zr", 0.4325, 0.5943, 0.8114], ["Zr", 0.2851, 0.8215, 0.6918], ["N", 0.4858, 0.9746, 0.6668], ["O", 0.1406, 0.233, 0.8391], ["O", 0.1163, 0.0716, 0.7175], ["O", 0.4482, 0.0366, 0.9047], ["N", 0.3498, 0.187, 0.6646], ["Zr", 0.7907, 0.8732, 0.8043], ["Al", 0.382, 0.3706, 0.748], ["Al", 0.834, 0.8996, 0.9355], ["O", 0.6649, 0.3562, 0.9633], ["O", 0.8309, 0.1794, 0.6614], ["O", 0.3181, 0.3292, 0.7106], ["N", 0.3417, 0.6683, 0.9603], ["N", 0.3195, 0.6948, 0.7246], ["N", 0.9882, 0.3504, 0.8983], ["Zr", 0.1077, 0.3353, 0.8008], ["O", 0.266, 0.0274, 0.7837], ["Zr", 0.6606, 0.0083, 0.6912], ["O", 0.8236, 0.6936, 0.8335], ["Zr", 0.5147, 0.3476, 0.69], ["Zr", 0.77, 0.2484, 0.8132], ["Zr", 0.1419, 0.0254, 0.9327], ["N", 0.6376, 0.0871, 0.849], ["N", 0.1819, 0.8526, 0.9566], ["O", 0.0186, 0.0332, 0.6633], ["O", 0.7421, 0.0323, 0.8004]]}, "structure_after_r2scan": {"lattice_angstrom": [[9.228, 5.328, 0.0], [-9.228, 5.328, 0.0], [0.0, 0.0, 43.813]], "sites_fractional": [["Si", 0.9988, 0.4999, 0.6249], ["Si", 0.1631, 0.8308, 0.6246], ["Si", 0.0026, 0.0033, 0.6255], ["Si", 0.1697, 0.3318, 0.6256], ["Si", 0.3319, 0.6635, 0.6249], ["Si", 0.3366, 0.166, 0.6258], ["Si", 0.5033, 0.5046, 0.6284], ["Si", 0.6723, 0.835, 0.6249], ["Si", 0.495, 0.9926, 0.6286], ["Si", 0.6677, 0.3344, 0.6256], ["Si", 0.8301, 0.6659, 0.6239], ["Si", 0.8315, 0.1674, 0.6246], ["C", 0.1659, 0.6649, 0.6108], ["C", 0.333, 0.9973, 0.6117], ["C", 0.1688, 0.1662, 0.6109], ["C", 0.3353, 0.4991, 0.6118], ["C", 0.5013, 0.831, 0.6121], ["C", 0.5025, 0.3369, 0.6119], ["C", 0.6653, 0.6669, 0.6107], ["C", 0.8356, 0.003, 0.6111], ["C", 0.6628, 0.1639, 0.6124], ["C", 0.8341, 0.5003, 0.6109], ["C", 0.9978, 0.8342, 0.6113], ["C", 0.0009, 0.3335, 0.6114], ["Si", 0.1664, 0.6661, 0.5679], ["Si", 0.3338, 0.9996, 0.5685], ["Si", 0.1671, 0.1665, 0.5681], ["Si", 0.3343, 0.4996, 0.5684], ["Si", 0.5002, 0.833, 0.5685], ["Si", 0.5004, 0.3346, 0.5686], ["Si", 0.6653, 0.666, 0.5679], ["Si", 0.8339, 0.0006, 0.5679], ["Si", 0.665, 0.1656, 0.5686], ["Si", 0.8334, 0.4999, 0.5678], ["Si", 0.9997, 0.834, 0.568], ["Si", 0.0003, 0.3334, 0.568], ["C", 0.1667, 0.5, 0.5538], ["C", 0.3333, 0.8333, 0.5538], ["C", 0.1667, 1.0, 0.5538], ["C", 0.3333, 0.3333, 0.5538], ["C", 0.5, 0.6667, 0.5538], ["C", 0.5, 0.1667, 0.5538], ["C", 0.6667, 0.5, 0.5538], ["C", 0.8333, 0.8333, 0.5538], ["C", 0.6667, 1.0, 0.5538], ["C", 0.8333, 0.3333, 0.5538], ["C", 0.0, 0.6667, 0.5538], ["C", 0.0, 0.1667, 0.5538], ["Si", 0.1667, 0.5, 0.5105], ["Si", 0.3333, 0.8333, 0.5105], ["Si", 0.1667, 1.0, 0.5105], ["Si", 0.3333, 0.3333, 0.5105], ["Si", 0.5, 0.6667, 0.5105], ["Si", 0.5, 0.1667, 0.5105], ["Si", 0.6667, 0.5, 0.5105], ["Si", 0.8333, 0.8333, 0.5105], ["Si", 0.6667, 1.0, 0.5105], ["Si", 0.8333, 0.3333, 0.5105], ["Si", 0.0, 0.6667, 0.5105], ["Si", 0.0, 0.1667, 0.5105], ["C", 0.1667, 0.6667, 0.4961], ["C", 0.3333, 0.0, 0.4961], ["C", 0.1667, 0.1667, 0.4961], ["C", 0.3333, 0.5, 0.4961], ["C", 0.5, 0.8333, 0.4961], ["C", 0.5, 0.3333, 0.4961], ["C", 0.6667, 0.6667, 0.4961], ["C", 0.8333, 0.0, 0.4961], ["C", 0.6667, 0.1667, 0.4961], ["C", 0.8333, 0.5, 0.4961], ["C", 0.0, 0.8333, 0.4961], ["C", 0.0, 0.3333, 0.4961], ["Si", 0.1667, 0.6667, 0.4531], ["Si", 0.3333, 0.0, 0.4531], ["Si", 0.1667, 0.1667, 0.4531], ["Si", 0.3333, 0.5, 0.4531], ["Si", 0.5, 0.8333, 0.4531], ["Si", 0.5, 0.3333, 0.4531], ["Si", 0.6667, 0.6667, 0.4531], ["Si", 0.8333, 0.0, 0.4531], ["Si", 0.6667, 0.1667, 0.4531], ["Si", 0.8333, 0.5, 0.4531], ["Si", 0.0, 0.8333, 0.4531], ["Si", 0.0, 0.3333, 0.4531], ["C", 1.0, 0.5, 0.4388], ["C", 0.1667, 0.8333, 0.4388], ["C", 0.0, 0.0, 0.4388], ["C", 0.1667, 0.3333, 0.4388], ["C", 0.3333, 0.6667, 0.4388], ["C", 0.3333, 0.1667, 0.4388], ["C", 0.5, 0.5, 0.4388], ["C", 0.6667, 0.8333, 0.4388], ["C", 0.5, 1.0, 0.4388], ["C", 0.6667, 0.3333, 0.4388], ["C", 0.8333, 0.6667, 0.4388], ["C", 0.8333, 0.1667, 0.4388], ["Si", 1.0, 0.5, 0.3956], ["Si", 0.1667, 0.8333, 0.3956], ["Si", 0.0, 0.0, 0.3956], ["Si", 0.1667, 0.3333, 0.3956], ["Si", 0.3333, 0.6667, 0.3956], ["Si", 0.3333, 0.1667, 0.3956], ["Si", 0.5, 0.5, 0.3956], ["Si", 0.6667, 0.8333, 0.3956], ["Si", 0.5, 1.0, 0.3956], ["Si", 0.6667, 0.3333, 0.3956], ["Si", 0.8333, 0.6667, 0.3956], ["Si", 0.8333, 0.1667, 0.3956], ["C", 0.1667, 0.6667, 0.3812], ["C", 0.3333, 0.0, 0.3812], ["C", 0.1667, 0.1667, 0.3812], ["C", 0.3333, 0.5, 0.3812], ["C", 0.5, 0.8333, 0.3812], ["C", 0.5, 0.3333, 0.3812], ["C", 0.6667, 0.6667, 0.3812], ["C", 0.8333, 0.0, 0.3812], ["C", 0.6667, 0.1667, 0.3812], ["C", 0.8333, 0.5, 0.3812], ["C", 0.0, 0.8333, 0.3812], ["C", 0.0, 0.3333, 0.3812], ["H", 0.1667, 0.6667, 0.3568], ["H", 0.3333, 0.0, 0.3568], ["H", 0.1667, 0.1667, 0.3568], ["H", 0.3333, 0.5, 0.3568], ["H", 0.5, 0.8333, 0.3568], ["H", 0.5, 0.3333, 0.3568], ["H", 0.6667, 0.6667, 0.3568], ["H", 0.8333, 0.0, 0.3568], ["H", 0.6667, 0.1667, 0.3568], ["H", 0.8333, 0.5, 0.3568], ["H", 0.0, 0.8333, 0.3568], ["H", 0.0, 0.3333, 0.3568], ["Si", 0.0004, 0.5024, 0.9995], ["Si", 0.1684, 0.8349, 0.9978], ["Si", 0.9973, 0.0017, 0.9993], ["Si", 0.1621, 0.3297, 0.0009], ["Si", 0.3339, 0.6659, 0.9999], ["Si", 0.3306, 0.1652, 0.9997], ["Si", 0.5014, 0.4998, 0.0011], ["Si", 0.6691, 0.8325, 0.9985], ["Si", 0.4991, 0.9958, 0.002], ["Si", 0.6682, 0.3382, 0.0014], ["Si", 0.8311, 0.6651, 0.9983], ["Si", 0.8324, 0.1699, 0.9993], ["C", 0.168, 0.6687, 0.0137], ["C", 0.3328, 0.9993, 0.0143], ["C", 0.165, 0.1652, 0.0145], ["C", 0.3328, 0.4982, 0.0144], ["C", 0.5019, 0.8314, 0.0142], ["C", 0.4986, 0.3327, 0.0146], ["C", 0.6669, 0.6661, 0.0141], ["C", 0.8316, 0.002, 0.0138], ["C", 0.665, 0.1676, 0.0139], ["C", 0.8344, 0.5017, 0.0145], ["C", 0.9997, 0.8333, 0.0126], ["C", 0.9986, 0.3347, 0.0142], ["Si", 0.1669, 0.6674, 0.057], ["Si", 0.3324, 0.9993, 0.0573], ["Si", 0.1662, 0.166, 0.0574], ["Si", 0.3333, 0.4997, 0.0575], ["Si", 0.5005, 0.8326, 0.0574], ["Si", 0.4994, 0.333, 0.0576], ["Si", 0.667, 0.6667, 0.0572], ["Si", 0.833, 0.0003, 0.057], ["Si", 0.6665, 0.1668, 0.0574], ["Si", 0.8336, 0.5007, 0.0574], ["Si", 1.0, 0.8329, 0.0565], ["Si", 0.9996, 0.3335, 0.0573], ["C", 0.1667, 0.5, 0.0717], ["C", 0.3333, 0.8333, 0.0717], ["C", 0.1667, 1.0, 0.0717], ["C", 0.3333, 0.3333, 0.0717], ["C", 0.5, 0.6667, 0.0717], ["C", 0.5, 0.1667, 0.0717], ["C", 0.6667, 0.5, 0.0717], ["C", 0.8333, 0.8333, 0.0717], ["C", 0.6667, 1.0, 0.0717], ["C", 0.8333, 0.3333, 0.0717], ["C", 0.0, 0.6667, 0.0717], ["C", 0.0, 0.1667, 0.0717], ["Si", 0.1667, 0.5, 0.1149], ["Si", 0.3333, 0.8333, 0.1149], ["Si", 0.1667, 1.0, 0.1149], ["Si", 0.3333, 0.3333, 0.1149], ["Si", 0.5, 0.6667, 0.1149], ["Si", 0.5, 0.1667, 0.1149], ["Si", 0.6667, 0.5, 0.1149], ["Si", 0.8333, 0.8333, 0.1149], ["Si", 0.6667, 1.0, 0.1149], ["Si", 0.8333, 0.3333, 0.1149], ["Si", 0.0, 0.6667, 0.1149], ["Si", 0.0, 0.1667, 0.1149], ["C", 0.1667, 0.6667, 0.1293], ["C", 0.3333, 0.0, 0.1293], ["C", 0.1667, 0.1667, 0.1293], ["C", 0.3333, 0.5, 0.1293], ["C", 0.5, 0.8333, 0.1293], ["C", 0.5, 0.3333, 0.1293], ["C", 0.6667, 0.6667, 0.1293], ["C", 0.8333, 0.0, 0.1293], ["C", 0.6667, 0.1667, 0.1293], ["C", 0.8333, 0.5, 0.1293], ["C", 0.0, 0.8333, 0.1293], ["C", 0.0, 0.3333, 0.1293], ["Si", 0.1667, 0.6667, 0.1724], ["Si", 0.3333, 0.0, 0.1724], ["Si", 0.1667, 0.1667, 0.1724], ["Si", 0.3333, 0.5, 0.1724], ["Si", 0.5, 0.8333, 0.1724], ["Si", 0.5, 0.3333, 0.1724], ["Si", 0.6667, 0.6667, 0.1724], ["Si", 0.8333, 0.0, 0.1724], ["Si", 0.6667, 0.1667, 0.1724], ["Si", 0.8333, 0.5, 0.1724], ["Si", 0.0, 0.8333, 0.1724], ["Si", 0.0, 0.3333, 0.1724], ["C", 1.0, 0.5, 0.1866], ["C", 0.1667, 0.8333, 0.1866], ["C", 0.0, 0.0, 0.1866], ["C", 0.1667, 0.3333, 0.1866], ["C", 0.3333, 0.6667, 0.1866], ["C", 0.3333, 0.1667, 0.1866], ["C", 0.5, 0.5, 0.1866], ["C", 0.6667, 0.8333, 0.1866], ["C", 0.5, 1.0, 0.1866], ["C", 0.6667, 0.3333, 0.1866], ["C", 0.8333, 0.6667, 0.1866], ["C", 0.8333, 0.1667, 0.1866], ["Si", 1.0, 0.5, 0.2299], ["Si", 0.1667, 0.8333, 0.2299], ["Si", 0.0, 0.0, 0.2299], ["Si", 0.1667, 0.3333, 0.2299], ["Si", 0.3333, 0.6667, 0.2299], ["Si", 0.3333, 0.1667, 0.2299], ["Si", 0.5, 0.5, 0.2299], ["Si", 0.6667, 0.8333, 0.2299], ["Si", 0.5, 1.0, 0.2299], ["Si", 0.6667, 0.3333, 0.2299], ["Si", 0.8333, 0.6667, 0.2299], ["Si", 0.8333, 0.1667, 0.2299], ["C", 0.1667, 0.6667, 0.2443], ["C", 0.3333, 0.0, 0.2443], ["C", 0.1667, 0.1667, 0.2443], ["C", 0.3333, 0.5, 0.2443], ["C", 0.5, 0.8333, 0.2443], ["C", 0.5, 0.3333, 0.2443], ["C", 0.6667, 0.6667, 0.2443], ["C", 0.8333, 0.0, 0.2443], ["C", 0.6667, 0.1667, 0.2443], ["C", 0.8333, 0.5, 0.2443], ["C", 0.0, 0.8333, 0.2443], ["C", 0.0, 0.3333, 0.2443], ["H", 0.1667, 0.6667, 0.2687], ["H", 0.3333, 0.0, 0.2687], ["H", 0.1667, 0.1667, 0.2687], ["H", 0.3333, 0.5, 0.2687], ["H", 0.5, 0.8333, 0.2687], ["H", 0.5, 0.3333, 0.2687], ["H", 0.6667, 0.6667, 0.2687], ["H", 0.8333, 0.0, 0.2687], ["H", 0.6667, 0.1667, 0.2687], ["H", 0.8333, 0.5, 0.2687], ["H", 0.0, 0.8333, 0.2687], ["H", 0.0, 0.3333, 0.2687], ["N", 0.0749, 0.6913, 0.7177], ["O", 0.8023, 0.8805, 0.8507], ["Al", 0.8705, 0.2324, 0.7349], ["Al", 0.6846, 0.7013, 0.6891], ["N", 0.721, 0.3504, 0.8478], ["Al", 0.182, 0.0897, 0.857], ["O", 0.1677, 0.335, 0.9637], ["N", 0.2322, 0.5161, 0.789], ["N", 0.3105, 0.5209, 0.856], ["O", 0.5384, 0.1069, 0.7966], ["N", 0.4912, 0.2628, 0.7507], ["Zr", 0.1195, 0.8144, 0.8118], ["O", 0.6209, 0.6272, 0.8967], ["O", 0.6716, 0.3457, 0.6633], ["O", 0.303, 0.9473, 0.7241], ["O", 0.8281, 0.1861, 0.9625], ["N", 0.1643, 0.3269, 0.6652], ["N", 0.8674, 0.776, 0.713], ["N", 0.7943, 0.0013, 0.9103], ["Zr", 0.1056, 0.5542, 0.7478], ["O", 0.5013, 0.7685, 0.833], ["N", 0.3635, 0.1446, 0.8446], ["N", 0.9531, 0.8308, 0.9082], ["O", 0.9865, 0.483, 0.6634], ["O", 0.2627, 0.273, 0.7808], ["Al", 0.9372, 0.9634, 0.7014], ["O", 0.8411, 0.5208, 0.9031], ["Al", 0.4467, 0.5901, 0.8887], ["Al", 0.8969, 0.7961, 0.8672], ["Zr", 0.5318, 0.1739, 0.8698], ["O", 0.075, 0.6287, 0.8451], ["O", 0.5204, 0.4381, 0.8148], ["O", 0.8095, 0.6566, 0.6608], ["Al", 0.5185, 0.9255, 0.811], ["Zr", 0.0742, 0.8616, 0.7416], ["O", 0.0683, 0.9075, 0.8481], ["O", 0.493, 0.4937, 0.9623], ["O", 0.1828, 0.7011, 0.9019], ["Zr", 0.3916, 0.1958, 0.8001], ["Zr", 0.6618, 0.514, 0.9293], ["O", 0.4381, 0.529, 0.7407], ["N", 0.6654, 0.1312, 0.7279], ["Zr", 0.1558, 0.3254, 0.8804], ["Zr", 0.351, 0.8144, 0.9337], ["O", 0.3182, 0.6512, 0.6627], ["Al", 0.8889, 0.1798, 0.9269], ["Al", 0.1886, 0.1696, 0.6838], ["O", 0.8746, 0.0782, 0.7147], ["N", 0.9926, 0.0058, 0.9601], ["Al", 0.3242, 0.4838, 0.9507], ["Zr", 0.2837, 0.7081, 0.8593], ["Al", 0.7046, 0.4819, 0.8221], ["Zr", 0.6647, 0.9221, 0.8749], ["Zr", 0.9998, 0.6635, 0.9332], ["Zr", 0.9212, 0.4474, 0.8694], ["Zr", 0.8834, 0.5845, 0.6967], ["Zr", 0.4765, 0.0453, 0.7506], ["Al", 0.4832, 0.7177, 0.748], ["O", 0.1471, 0.8102, 0.6613], ["Zr", 0.5039, 0.1668, 0.9422], ["N", 0.8204, 0.6568, 0.9585], ["Al", 0.6953, 0.3854, 0.7498], ["O", 0.6808, 0.8278, 0.9617], ["O", 0.6833, 0.4878, 0.7181], ["O", 0.7436, 0.4049, 0.7893], ["O", 0.1737, 0.1473, 0.8945], ["N", 0.5143, 0.5226, 0.67], ["O", 0.068, 0.6897, 0.7759], ["O", 0.0512, 0.3664, 0.7167], ["N", 0.3294, 0.1557, 0.9601], ["O", 0.3223, 0.8553, 0.8261], ["O", 0.8651, 0.4157, 0.7339], ["Al", 0.0022, 0.3311, 0.6774], ["O", 0.4941, 0.9869, 0.9637], ["O", 0.5972, 0.7072, 0.7824], ["O", 0.4694, 0.8591, 0.7705], ["O", 0.7021, 0.8451, 0.6625], ["O", 0.5975, 0.7897, 0.7141], ["O", 0.5566, 0.31, 0.9067], ["O", 0.9622, 0.3267, 0.8337], ["O", 0.9981, 0.519, 0.9625], ["O", 0.9598, 0.8717, 0.7832], ["O", 0.4555, 0.763, 0.8944], ["O", 0.3235, 0.4498, 0.9119], ["Zr", 0.329, 0.5088, 0.6957], ["O", 0.9266, 0.261, 0.7742], ["Zr", 0.4229, 0.5674, 0.8114], ["Zr", 0.2821, 0.7997, 0.6917], ["N", 0.4886, 0.9654, 0.6677], ["O", 0.1311, 0.2075, 0.8392], ["O", 0.1131, 0.0454, 0.717], ["O", 0.4347, 0.0204, 0.9058], ["N", 0.3432, 0.1761, 0.6643], ["Zr", 0.7827, 0.8475, 0.8036], ["Al", 0.3746, 0.3468, 0.7482], ["Al", 0.8297, 0.8747, 0.9364], ["O", 0.6609, 0.3471, 0.9633], ["O", 0.8361, 0.1768, 0.663], ["O", 0.3105, 0.3087, 0.7107], ["N", 0.3388, 0.6575, 0.9605], ["N", 0.3015, 0.656, 0.7241], ["N", 0.982, 0.3262, 0.8984], ["Zr", 0.0986, 0.3099, 0.8009], ["O", 0.2462, 0.9918, 0.783], ["Zr", 0.664, 0.997, 0.6927], ["O", 0.8205, 0.6642, 0.8338], ["Zr", 0.5096, 0.3244, 0.6902], ["Zr", 0.7611, 0.2217, 0.8134], ["Zr", 0.1405, 0.0114, 0.9332], ["N", 0.627, 0.0611, 0.8499], ["N", 0.1778, 0.8401, 0.9568], ["O", 0.0159, 0.022, 0.6635], ["O", 0.7308, 0.0053, 0.8013]]}, "definitions": "The barrier for holes is the channel's valence edge less the insulator's, and that for electrons is the insulator's conduction edge less the channel's. By our own rule, the glass's valence edge passes over one filled level for every 20 anions, which in oxides usually puts it 0.2 to 0.7 eV under the highest, and with nitrogen can put it further. Its conduction edge passes over up to as many empty levels that are spread over fewer than ten atoms.", "run_times": ["r²SCAN and HSE06 on the channel's crystal (8 atoms): 8 s on 16 vCPUs (Intel Xeon).", "melt, quench and vibrations of the glass with PET-MAD, 6 runs (110 atoms): 2,442 to 2,514 s each on 4 vCPUs (AMD EPYC).", "r²SCAN relaxation of the glass in the DFT code, 6 runs (110 atoms): 165 to 437 s each on 16 vCPUs (AMD EPYC).", "levels of the glass in the DFT code, once with HSE06 and twice with dielectric-dependent PBE0, 6 runs (110 atoms): 210 to 384 s each on 16 vCPUs (AMD EPYC, Intel Xeon).", "melt and quench of the insulator on the channel with PET-MAD, 10 runs (281 atoms): 1,113 to 1,869 s each on 16 vCPUs (AMD EPYC).", "r²SCAN relaxation of the stack in the DFT code, 10 runs (377 atoms): 162 to 458 s each on 16 vCPUs (Intel Xeon)."]}